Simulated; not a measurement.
{"series": "Core levels of the products of the adsorption of the compounds M(NMe2)4 on Si(100)-(2×1), with one OH and one H on each dimer, and every OH on the same side of the row", "what_changes": "the central atom M", "about": "These values are gathered from the members' own records, and the series may have further members that aren't given here. A pair of members is compared in the methods that have both. The methods disagree on it if two put it in opposite orders, each by more than any stated margin, and it's otherwise too close to tell if one is within that margin. Signs are counted likewise. A percentage is null where the mean size is within the margin. Agreement between methods doesn't show that they're right.", "quantities": [{"quantity": "shift of the named atom's line from the free molecule's, in eV", "methods_and_checks": ["Plane-wave PAW DFT in VASP 6.6.1, as the difference of total energies with and without a core hole, corrected on a surface for the hole's periodic images. Each functional takes the same structure, which r²SCAN+rVV10 in our DFT code relaxed, mostly from a learned potential's proposal. Each element's binding energies are tied to one measured line, so the functionals' agreement on their size shows little, and it's their changes between members that test them. The runs have a frozen core, and on our test molecules r²SCAN's 2p shifts of Al, Si, P and S were on average 6 to 7% larger than all-electron PySCF's, by up to 0.6 eV, and some metals' were off by as large a share or more. A small shift whose initial- and final-state parts nearly cancel can be off by a larger one. A member with unlike atoms of an element gives the sort that its note names. Unless the quantity names an element, that atom can be of another element from one member to the next, as the one that binds comes first. Outside metals each face has its own zero, its vacuum level, so a change of binding energy between faces includes that of their potentials, and spectra wouldn't show it as it stands. Members can differ in their site and coverage, and their own records have the known errors."], "members": [{"member": "Zr(NMe2)4", "note": "3d5/2 of Zr in C8H25N4Zr, bonded to 4 N, and to O of the surface; counted from free Zr(NMe2)4's Zr bonded to 4 N; its own record has a doubt; its sort is unchecked against measurements. Its energy was slow to settle, probably as electrons drifted into a level that the hole pulls down, so every functional's value may include some or all of that transfer.", "r²SCAN": -0.12, "HSE06": -0.1, "PBEsol": -0.17}, {"member": "Sn(NMe2)4", "note": "3d5/2 of Sn in C6H19N3Sn, bonded to 3 N, and to Si of the surface; counted from free Sn(NMe2)4's Sn bonded to 4 N; its sort is unchecked against measurements", "r²SCAN": -0.38, "HSE06": -0.37, "PBEsol": -0.48}], "agreement": {"margin": 0.1, "all methods": {"on_each_member's_sign": {"agree": 1, "disagree": 0, "too_close_to_tell": 1}, "on_each_pair's_order": {"agree": 1, "disagree": 0}}, "HSE06 against r²SCAN": {"on_each_member's_sign": {"agree": 1, "disagree": 0, "too_close_to_tell": 1}, "on_each_pair's_order": {"agree": 1, "disagree": 0}, "mean_difference": 0.015, "mean_absolute_difference_as_percent_of_the_mean_size": 6.0, "mean_absolute_difference_in_changes_between_members_as_percent_of_their_mean_size": 3.8}, "PBEsol against r²SCAN": {"on_each_member's_sign": {"agree": 2, "disagree": 0}, "on_each_pair's_order": {"agree": 1, "disagree": 0}, "mean_difference": -0.075, "mean_absolute_difference_as_percent_of_the_mean_size": 30.0, "mean_absolute_difference_in_changes_between_members_as_percent_of_their_mean_size": 19.2}}}, {"quantity": "N 1s binding energy from the clean face's vacuum level, in eV", "methods_and_checks": ["Plane-wave PAW DFT in VASP 6.6.1, as the difference of total energies with and without a core hole, corrected on a surface for the hole's periodic images. Each functional takes the same structure, which r²SCAN+rVV10 in our DFT code relaxed, mostly from a learned potential's proposal. Each element's binding energies are tied to one measured line, so the functionals' agreement on their size shows little, and it's their changes between members that test them. The runs have a frozen core, and on our test molecules r²SCAN's 2p shifts of Al, Si, P and S were on average 6 to 7% larger than all-electron PySCF's, by up to 0.6 eV, and some metals' were off by as large a share or more. A small shift whose initial- and final-state parts nearly cancel can be off by a larger one. A member with unlike atoms of an element gives the sort that its note names. Unless the quantity names an element, that atom can be of another element from one member to the next, as the one that binds comes first. Outside metals each face has its own zero, its vacuum level, so a change of binding energy between faces includes that of their potentials, and spectra wouldn't show it as it stands. Members can differ in their site and coverage, and their own records have the known errors."], "members": [{"member": "Zr(NMe2)4", "note": "1s of N in C8H25N4Zr, bonded to H, 2 C and Zr; its own record has a doubt; its sort is unchecked against measurements", "r²SCAN": 404.29, "HSE06": 404.39, "PBEsol": 404.31}, {"member": "Sn(NMe2)4", "note": "1s of N in C2H6N, bonded to 2 C, and to Si of the surface; its sort is unchecked against measurements", "r²SCAN": 402.96, "HSE06": 403.01, "PBEsol": 403.02}], "agreement": {"margin": 0.1, "all methods": {"on_each_member's_sign": {"agree": 2, "disagree": 0}, "on_each_pair's_order": {"agree": 1, "disagree": 0}}, "HSE06 against r²SCAN": {"on_each_member's_sign": {"agree": 2, "disagree": 0}, "on_each_pair's_order": {"agree": 1, "disagree": 0}, "mean_difference": 0.075, "mean_absolute_difference_as_percent_of_the_mean_size": 0.0, "mean_absolute_difference_in_changes_between_members_as_percent_of_their_mean_size": 3.8}, "PBEsol against r²SCAN": {"on_each_member's_sign": {"agree": 2, "disagree": 0}, "on_each_pair's_order": {"agree": 1, "disagree": 0}, "mean_difference": 0.04, "mean_absolute_difference_as_percent_of_the_mean_size": 0.0, "mean_absolute_difference_in_changes_between_members_as_percent_of_their_mean_size": 3.0}}}, {"quantity": "C 1s binding energy from the clean face's vacuum level, in eV", "methods_and_checks": ["Plane-wave PAW DFT in VASP 6.6.1, as the difference of total energies with and without a core hole, corrected on a surface for the hole's periodic images. Each functional takes the same structure, which r²SCAN+rVV10 in our DFT code relaxed, mostly from a learned potential's proposal. Each element's binding energies are tied to one measured line, so the functionals' agreement on their size shows little, and it's their changes between members that test them. The runs have a frozen core, and on our test molecules r²SCAN's 2p shifts of Al, Si, P and S were on average 6 to 7% larger than all-electron PySCF's, by up to 0.6 eV, and some metals' were off by as large a share or more. A small shift whose initial- and final-state parts nearly cancel can be off by a larger one. A member with unlike atoms of an element gives the sort that its note names. Unless the quantity names an element, that atom can be of another element from one member to the next, as the one that binds comes first. Outside metals each face has its own zero, its vacuum level, so a change of binding energy between faces includes that of their potentials, and spectra wouldn't show it as it stands. Members can differ in their site and coverage, and their own records have the known errors."], "members": [{"member": "Zr(NMe2)4", "note": "1s of C in C8H25N4Zr, bonded to 3 H and N; its own record has a doubt; its sort is unchecked against measurements", "r²SCAN": 290.14, "HSE06": 290.17, "PBEsol": 290.08}, {"member": "Sn(NMe2)4", "note": "1s of C in C2H6N, bonded to 3 H and N; its sort is unchecked against measurements", "r²SCAN": 289.98, "HSE06": 290.02, "PBEsol": 289.85}], "agreement": {"margin": 0.1, "all methods": {"on_each_member's_sign": {"agree": 2, "disagree": 0}, "on_each_pair's_order": {"agree": 1, "disagree": 0}}, "HSE06 against r²SCAN": {"on_each_member's_sign": {"agree": 2, "disagree": 0}, "on_each_pair's_order": {"agree": 1, "disagree": 0}, "mean_difference": 0.035, "mean_absolute_difference_as_percent_of_the_mean_size": 0.0, "mean_absolute_difference_in_changes_between_members_as_percent_of_their_mean_size": 6.2}, "PBEsol against r²SCAN": {"on_each_member's_sign": {"agree": 2, "disagree": 0}, "on_each_pair's_order": {"agree": 1, "disagree": 0}, "mean_difference": -0.095, "mean_absolute_difference_as_percent_of_the_mean_size": 0.0, "mean_absolute_difference_in_changes_between_members_as_percent_of_their_mean_size": 43.8}}}]}